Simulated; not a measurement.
{"formula": "Rb2AgAuBr6", "space_group": "I4/mmm", "property": "spin–orbit splittings at the band edges", "method": {"name": "r²SCAN with spin–orbit coupling", "program": "dft", "known_error": "In our tests on 11 semiconductors with no atom heavier than tellurium, r²SCAN's split-off energies were typically 5% under the measured ones (in Carrier and Wei, arXiv:cond-mat/0403409), while its gaps are usually too narrow, and its spin splittings have had only one test against measurement (Sakano et al., arXiv:1205.3005)."}, "notes": ["The bands, and so the gap, were made self-consistent with spin–orbit coupling, with no atom moved.", "The crystal has an inversion, which with time reversal keeps every level twofold, so no band's spins are split.", "Coordinates of k are in the reciprocal axes of the conventional cell.", "The remaining notes are on the crystal's structure and ground state.", "r²SCAN+rVV10 puts Cu's and Ag's filled d levels too high, so such a compound's gap is typically 1 to 2 eV too narrow, and can close."], "values": {"r²SCAN_gap_without_the_coupling_eV": 0.3, "r²SCAN_gap_with_the_coupling_eV": 0.32, "valence_top_at": "near k = (0.31, 0, 0)", "conduction_bottom_at": "near k = (0.5, 0, 0)", "valence_spin_splitting_meV": 0, "valence_spin_splitting_coefficient_α_eV_Å": 0, "conduction_spin_splitting_meV": 0, "conduction_spin_splitting_coefficient_α_eV_Å": 0}, "structure": {"cell": {"a": 7.508, "c": 11.313}, "sites": [["Rb", "4d", 0, 0.5, 0.25], ["Ag", "2a", 0, 0, 0], ["Au", "2b", 0, 0, 0.5], ["Br", "4e", 0, 0, 0.2236], ["Br", "8h", 0.2657, 0.2657, 0]], "relaxed_in": "r²SCAN+rVV10", "starting_structure": "a calculated one from the Alexandria database"}, "ground_state": {"method": "r²SCAN+rVV10", "program": "dft", "energy_above_hull_meV_per_atom": 0, "magnetic_order": "none"}, "notes_on_the_results": {"notes": ["Without the coupling, neither edge is a threefold level that lies clear of the other bands, so no split-off energy is given."]}, "run_times": {"this_property": ["r²SCAN single point, 2 runs (10 atoms): 5 s (3×3×3 k-mesh) and 9 s (5×5×5 k-mesh) on 4 vCPUs (AMD EPYC).", "r²SCAN single point with band energies, 4 runs (10 atoms, 75 k-points): from 12 s (bands at 11 k-points) to 16 s (bands at 39 k-points) on 4 vCPUs (AMD EPYC), summing to 59 s.", "r²SCAN+SOC single point with band energies (10 atoms, 75 k-points, with a search for the band edges over many further k-points): 16 s on 16 vCPUs (AMD EPYC).", "Together these used 9.1 vCPU-minutes."]}}